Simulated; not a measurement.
{"step": "Si2Cl6* → SiCl2SiCl3* + Cl*", "covered_by": "Cl*, 6 in the cell, or 5.2 a nm²", "face": "NiSi(111)", "about": "Part of a network of reactions for the thermal atomic layer deposition of NiSi on itself. The slab was cut from the crystal at rev-vdW-DF2's lattice (a = 5.156, b = 3.364, c = 5.600 Å), and is 8.2 Å thick, with its lowest 57% of atoms held and Ni and Si outermost. In rev-vdW-DF2 it had the lowest surface energy, by only 1 to 3%, of 39 endings of 9 low-index faces that aren't polar, each in its smallest cell, at chemical potentials midway between those of the film's equilibria with its two neighbouring solids. In rev-vdW-DF2's tests of this slab with Cl, CO and an adatom, a finer k-mesh than the energies' moved an energy of adsorption by up to 0.01 eV (0.8%), a wider cell (where the site was the same) by 0.009 eV (0.7%), and more held layers by 0.03 eV (2.3%), where the percentages are of those energies' mean size.", "method": "Plane-wave PAW DFT in our DFT code. rev-vdW-DF2 made the structures and vibrations, from starts that learned potentials proposed, and r²SCAN+rVV10, optB88-vdW and RPBE are single points on those structures. optB88-vdW is close kin to rev-vdW-DF2, so their agreement shows little. RPBE has no dispersion, so it binds large fragments too weakly, to the slab and to each other. A star marks what is adsorbed. Energies are electronic, with no zero-point energy unless they say so. PET-MAD ran with D3 dispersion. The slab is Ni42Si48, with its lowest 51 atoms held, in a cell of 1.16 nm² by 30 Å, with a dipole correction. Its k-mesh is 2×2 shifted for structures and 3×3 shifted for energies, which are extrapolated from a Gaussian smearing of 0.2 eV. Each energy had a search for lower electronic states. rev-vdW-DF2's also tested for a magnet, and the other methods have spin only where it found one. In a bond or a structure the slab's atoms are marked (s) and the layer's (l), and z is from the slab's highest atom under the layer alone. Atoms count as bonded within 1.22 times the sum of their covalent radii plus 0.1 Å, and hollows of different stacking aren't told apart. Wavenumbers are with the slab held still, so by the reduced mass the stretch of a bond to one of its atoms is too low, by up to about half where that atom is much the lighter. The layer is held still too, so the stretch of a heavy atom's bond to one of its light atoms can be several times too low. The layer's copies are spectators, and whatever the equation names is added to them. Every structure has that same count, which stay whole on the slab but are arranged anew, and its energy is taken against the layer alone, as its own search arranged it, which needn't be the lowest way. What is added can squeeze the spectators into the rest of a small cell, which can cost more than on a wide face at this coverage. Only a metal atom that is added, bare or in a complex, may bond to spectators, and not if one of its ligands is their like. Any other bond to one counts as another species, and so as another step. Whether such a layer would form, or last at a process's temperature, isn't tested here. Each reactant and product is at its lowest found, in a cell of its own with the whole layer. But Si2Cl6* was sought by landing the free molecule, so a lower form may lie behind a barrier. A path may pass through such a form, and the values still count from the given one.", "the_layer_alone_in_rev-vdW-DF2": {"copies_by_their_bonds": {"Cl to 1 Si": 6}}, "search": "The learned potential PET-MAD began 18 scans and 40 guesses with the bonds half made, tried tops in 64 further arrangements of the spectators, and refined the lowest. DFT tried 3 of its lowest paths, and a lower one may exist. Moves between sites, of the spectators too, are taken to be faster than the step.", "known_errors": ["Against 15 barriers of small molecules on Ru, Rh, Ir and NiAl, derived from measurements (three are those of functionals that match molecular beams, one of them RPBE), the mean absolute error was 0.41 eV (46% of the mean size) in rev-vdW-DF2, 0.50 (55%) in r²SCAN+rVV10, 0.35 (39%) in optB88-vdW and 0.16 (18%) in RPBE. On average rev-vdW-DF2 put the 7 from the gas 0.56 eV (77%) too low, the 5 splittings on the surface 0.29 eV (31%) too low and the 3 recombinations 0.28 eV (22%) too high. In rev-vdW-DF2, 29 differences between them of over 0.2 eV (0.87 on average) were 58% off, and 86% had the right sign. So rev-vdW-DF2 missed our pass mark (0.2 eV and 25%, with differences under 50% off and 85% right in sign). RPBE met it. Trends between faces are barely tested. No measured case had a halogen, a precursor or a large ligand, or was on Mo or a silicide.", "That check is of clean faces. Among spectators only two values were checked, water's binding among O on Ru and CO's barrier to burning among O on Rh (with 0.44 of a layer, against the measured 0.5), and the mean absolute error was 0.18 eV (20% of the mean size) in rev-vdW-DF2, 0.33 (37%) in r²SCAN+rVV10, 0.18 (21%) in optB88-vdW and 0.27 (30%) in RPBE. These are too few for a pass.", "A lower arrangement may exist. A fragment that is no step's reactant has seldom had such a start.", "Of 161 random states and tops on covered faces, a search twice as long from another seed found one lower by over 0.1 eV for 29 (18%), by 1.12 eV at most, and only a higher one for 25. It found one for 1 of the 2 that had none.", "In 14 random cases with no spin in the narrower cells, VASP's r²SCAN+rVV10 gave the saddles' heights over their two ends within 0.008 eV of this program's on average (1.0% of their mean size), and 0.04 eV at worst."], "outcome": "The top is a saddle that was converged on DFT's forces, with a negative curvature along its mode. DFT relaxations from its two sides gave the structures before and after it. Those could stop at 0.05 eV/Å, so either may be a shelf and no true minimum.", "top_above_the_reactants_eV": {"covered": {"rev-vdW-DF2": 1.54, "r²SCAN+rVV10": 1.64, "optB88-vdW": 1.58, "RPBE": 2.58, "range": "1.04 eV, 57% of their mean size (0.10 eV without RPBE)"}, "clean": {"rev-vdW-DF2": 0.41, "r²SCAN+rVV10": 0.53, "optB88-vdW": 0.45, "RPBE": 0.88}}, "top_above_the_free_molecule_eV": {"covered": {"rev-vdW-DF2": 1.07, "r²SCAN+rVV10": 1.13, "optB88-vdW": 0.91, "RPBE": 2.91, "range": "2.00 eV, 133% of their mean size (0.22 eV without RPBE)", "signs": "agree"}, "clean": {"rev-vdW-DF2": -0.13, "r²SCAN+rVV10": -0.05, "optB88-vdW": -0.26, "RPBE": 1.27}}, "rise_of_the_top_from_the_clean_face_eV": {"rev-vdW-DF2": 1.2, "r²SCAN+rVV10": 1.18, "optB88-vdW": 1.17, "RPBE": 1.65, "range": "0.48 eV, 37% of their mean size (0.03 eV without RPBE)", "signs": "agree"}, "rates": {"about": "By transition-state theory, at kT/h over the highest in free energy of the top and the two sides, with no tunnelling, diffusion or count of equivalent paths. Where two fragments meet, a constant is per site, and is to be multiplied by both coverages. The adsorbate's atoms vibrate harmonically on a rigid slab, with imaginary modes and those under 50 cm⁻¹ raised to that, which understates the entropy of what is loosely bound. They leave out the layer's own vibrations and the entropy of its arrangements. The products apart have no energy here, so no rise to them is counted.", "°C": [200, 300, 400], "forward": {"rev-vdW-DF2_zero_point_change_to_the_top_eV": -0.02, "rev-vdW-DF2_prefactor_over_the_top_at_300_°C_per_s": "8.1e+11", "log10_rate_constant_per_s": {"rev-vdW-DF2": [-4.3, -1.4, 0.6], "r²SCAN+rVV10": [-5.4, -2.3, -0.2], "optB88-vdW": [-4.7, -1.8, 0.3], "RPBE": [-15.4, -10.6, -7.3], "range": [11.1, 9.2, 7.9], "range_without_RPBE": [1.1, 0.9, 0.8]}}, "from_the_gas": {"about": "Of an ideal gas that is trapped at every collision, and then either leaves or takes this step, on 15 sites a nm². It assumes a free way to where the path begins, which may be a ready hole in the layer, so the real chance may be orders of magnitude lower.", "collisions_per_site_and_s_at_10_Pa": [4900.0, 4500.0, 4100.0], "log10_chance_per_collision_if_the_way_in_is_free": {"rev-vdW-DF2": [-16.8, -14.6, -13.0], "r²SCAN+rVV10": [-17.5, -15.2, -13.5], "optB88-vdW": [-15.1, -13.2, -11.8], "RPBE": [-36.4, -30.8, -26.8], "range": [21.3, 17.6, 15.0], "range_without_RPBE": [2.4, 2.0, 1.7]}}}, "in_rev-vdW-DF2": {"apart": {"Si2Cl6*": "it lies clear of the slab"}, "along_the_path": {"before": {"eV_against_the_top_on_the_structures_mesh": -0.86, "parting_Si5–Cl8_Å": 2.05, "bonded": "it lies clear of the slab"}, "top": {"eV_against_the_top_on_the_structures_mesh": 0.0, "parting_Si5–Cl8_Å": 2.34, "bonded": "Cl to 1 Si"}, "after": {"eV_against_the_top_on_the_structures_mesh": -1.15, "parting_Si5–Cl8_Å": 3.03, "bonded": "Si to 1 Ni; Cl to 1 Si"}}, "at_the_top": {"bonds_to_the_slab_Å": {"Cl8–Si(s)": [2.3]}, "own_bonds_Å": {"Cl1–Si2": 2.04, "Si2–Cl3": 2.05, "Si2–Cl4": 2.05, "Si2–Si5": 2.37, "Si5–Cl6": 2.07, "Si5–Cl7": 2.08, "Si5–Cl8": 2.34}, "bader_charge_e": -0.24, "bader_charges_e": {"Cl1": -0.72, "Si2": 2.19, "Cl3": -0.7, "Cl4": -0.7, "Si5": 1.75, "Cl6": -0.7, "Cl7": -0.69, "Cl8": -0.66}, "work_function_eV": {"the_layer_alone": 5.55, "with_it": 5.22}, "wavenumbers_cm-1": "113i 16 27 42 56 58 66 70 91 112 122 125 161 177 182 212 222 250 350 454 504 546 569 572", "to_the_nearest_spectators_Å": ["Cl8–Cl(l) 3.21", "Cl8–Cl(l) 3.32", "Cl1–Cl(l) 3.61"], "structure_Å": "Cl1 0.00 0.00 2.88; Si2 1.50 0.71 4.08; Cl3 0.89 2.45 4.96; Cl4 1.90 -0.70 5.50; Si5 3.60 1.13 3.05; Cl6 4.61 -0.66 2.79; Cl7 4.70 1.95 4.61; Cl8 3.34 3.28 2.18; Si(s) 3.55 3.19 -0.11; Cl(l) 3.11 6.47 1.87; Cl(l) 0.08 3.33 1.54; Cl(l) 1.79 -3.03 2.06"}}, "notes": ["In RPBE the reactant lies above the free molecule at this structure, so barriers and rates from that state mean little there."], "run_times": ["a search for a fragment's layers with the learned potential PET-MAD (106 atoms): 2,197 s on 16 vCPUs (AMD EPYC).", "anneals by molecular dynamics, and relaxations with a learned potential, and not DFT (96 atoms): 116 s on one shared H100.", "relaxations with a learned potential, and not DFT (96 atoms): 2 s on one shared H100.", "rev-vdW-DF2 relaxation of a slab in our DFT code, 5 runs (96 atoms): 45 to 94 s each on 16 vCPUs (AMD EPYC, Intel Xeon).", "rev-vdW-DF2 single point on a slab in our DFT code, with a search for lower electronic states, 4 runs (96 to 104 atoms): 27 to 588 s each on 16 vCPUs (AMD EPYC, Intel Xeon).", "a search for a fragment's poses with the learned potential PET-MAD (98 atoms): 642 s on 16 vCPUs (AMD EPYC).", "a search for a step's saddles with the learned potential PET-MAD, 2 runs (98 to 104 atoms): 2,140 to 3,073 s each on 16 vCPUs (AMD EPYC, Intel Xeon).", "a search for a fragment's poses among spectators with the learned potential PET-MAD (104 atoms): 520 s on 16 vCPUs (Intel Xeon).", "rev-vdW-DF2 search for a saddle and its ends in our DFT code, with the learned potential PET-MAD choosing the steps (104 atoms): 2,572 s on 16 vCPUs (Intel Xeon).", "r²SCAN+rVV10 single point on a slab in our DFT code, with a search for lower electronic states, 2 runs (96 to 104 atoms): 170 to 498 s each on 16 vCPUs (AMD EPYC, Intel Xeon).", "optB88-vdW single point on a slab in our DFT code, with a search for lower electronic states, 2 runs (96 to 104 atoms): 59 to 135 s each on 16 vCPUs (AMD EPYC, Intel Xeon).", "RPBE single point on a slab in our DFT code, with a search for lower electronic states, 2 runs (96 to 104 atoms): 50 to 57 s each on 16 vCPUs (AMD EPYC).", "rev-vdW-DF2 force constants of an adsorbate by finite differences in our DFT code, 2 runs (104 atoms): 528 to 929 s each on 16 vCPUs (AMD EPYC, Intel Xeon)."]}